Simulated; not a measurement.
{"formula": "Cs2UI2Cl4", "space_group": "I4/mmm", "property": "magnetic ordering temperature, exchange couplings and magnons", "method": {"name": "r²SCAN+U (U = 1 eV on uranium) fit to collinear orders' energies, with a classical Monte Carlo", "program": "The DFT code and UppASD 6.0.2", "known_error": "Our tests had too few crystals with such spins to give its error."}, "notes": ["These values belong to the calculated collinear order, which may well not be the real one, and another order would have others.", "The couplings are from the energies of collinear orders, with the relaxed crystal held. 10 runs were made, in cells of up to 36 atoms. The k-meshes have 9 to 18 points.", "The Curie–Weiss temperature is much rougher than an ordering temperature, and can have the wrong sign where couplings compete.", "With the same couplings, quantum spins S would have mean-field and Curie–Weiss temperatures (S + 1)/S times as large as these classical ones.", "With a U the couplings and magnons may still be too strong. Classical spins order too low, which can hide that in the temperature.", "The remaining notes are on the crystal's structure and ground state.", "The ground state's moments on uranium are the spins alone, without the orbital moments that spin–orbit coupling brings. The real moments on uranium, and their order, may be quite different, or they may vanish.", "In our tests on UO₂, CeO₂ and CeF₃, the gap in r²SCAN+U was about 1 to 3 eV too narrow (against the measured gaps in Chen and Kaltsoyannis, J. Phys. Chem. C 126, 11426, 2022; Lukens et al., Chemical Science, 2023; and Itoh et al., Journal of Luminescence, 2009).", "With spin–orbit coupling a gap in r²SCAN+U is usually too narrow, so it needn't be nearer the real one than the gap without.", "r²SCAN+U can choose the wrong magnetic order, or give one to a crystal that really has none."], "caution": "Some of these results are doubtful; see the notes after them.", "structure": {"cell": {"a": 7.993, "c": 11.275}, "sites": [["Cs", "4d", 0, 0.5, 0.25], ["U", "2a", 0, 0, 0], ["I", "4e", 0, 0, 0.2714], ["Cl", "8h", 0.2308, 0.2308, 0]], "relaxed_in": "r²SCAN+U (U = 1 eV on uranium)", "starting_structure": "a calculated one from the Alexandria database"}, "values": {"curie_temperature_K": null}, "ground_state": {"method": "r²SCAN+U", "program": "dft", "energy_above_hull_meV_per_atom": 8, "magnetic_order": "ferromagnetic", "kind_of_order_is_decided_in_this_method": false}, "notes_on_the_results": {"notes": ["Because of the f moments of U, none of the figures below is given as a value.", "They are fitted to E = −Σ J e·e over pairs of unit vectors, so a positive J favours parallel spins. There are 2 couplings, out to 8.0 Å, which take in those of longer bonds. The fit misses the energies by 0.00 meV per spin, where those energies span 0.21 meV per spin. The spins are U 2.0 μB, by the orders' net moments. Spin–orbit coupling is left out, and the functional describes the f moments of U badly, so what follows may be far from the truth.", "The chief couplings in meV, each with the first atom's number of such neighbours: U–U +0.03 (8 at 7.99 Å), 0.00 (4 at 7.99 Å).", "All of one atom's couplings add up to: U +0.21 meV.", "In the model this order is stable against every small turn, so no spiral, canting or other order lies lower.", "In a classical Monte Carlo (UppASD) it orders at 0.62 K, against 0.81 K in mean field. The Curie–Weiss temperature is +0.81 K for these classical spins.", "Magnons, by UppASD's linear spin-wave theory without anisotropy: their band is 0.43 meV wide, and the stiffness D of ħω = Dq² is 2.1 meV Å², the geometric mean of three principal values that run from 1.6 to 3.4. That is an exchange stiffness A of 0.00 pJ/m.", "The remaining notes are on the crystal's structure and ground state.", "The magnetic order is undecided, since the lowest states are too close to rank with confidence. The spins lie 8.0 Å or more apart and hardly couple, so they would be paramagnetic at all but the lowest temperatures."]}, "run_times": {"this_property": ["r²SCAN+U single point, 6 runs (18 atoms, spin-polarised): from 38 s (16 k-points) to 97 s (15 k-points) on 4 vCPUs (Intel Xeon), summing to 5.7 min.", "r²SCAN+U single point, 4 runs (36 atoms, spin-polarised): from 31 s to 2.2 min (both of those: 12 k-points) on 16 vCPUs, summing to 4.6 min.", "UppASD, classical Heisenberg Monte Carlo temperature scan with the model's ground state and spin waves (1 spin and 6 couplings per cell, supercells of some thousands of spins): 23 s on 16 vCPUs (AMD EPYC).", "Together these used 1.7 vCPU-hours."]}}